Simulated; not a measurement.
{"formula": "Li2Rh", "space_group": "P6/mmm", "property": "Bader charges", "method": {"name": "r²SCAN, with Bader's analysis of the density", "program": "our DFT code", "known_error": "In our tests on over 100 crystals, our DFT code's and VASP's mean charges of an element differed by 0.01 e in the median, and by about 0.3 e at most, in perchlorates, where our DFT code's match a calculation with all the electrons."}, "notes": ["A Bader charge is not an oxidation state: in a salt it's usually smaller, and in an alloy it also counts how the atoms share the space.", "Our own script averages the atoms' charges, and gives any maximum of the density on a bond between two like atoms of a non-metal or metalloid to those atoms.", "Electrons between the atoms, as in an electride, count as an atom's unless the density has a maximum there."], "structure": {"cell": {"a": 4.335, "c": 2.441}, "sites": [["Li", "2c", "1/3", "2/3", 0], ["Rh", "1b", 0, 0, 0.5]], "relaxed_in": "r²SCAN", "starting_structure": "a calculated one, made by putting other elements into a structure from the Materials Project or the Crystallography Open Database and relaxing it with the learned potential PET-OMat"}, "values": {"mean_charges_e": {"Li": 0.84, "Rh": -1.68}, "mean_basin_volumes_Å3": {"Li": 3.5, "Rh": 32.8}}, "ground_state": {"method": "r²SCAN", "program": "our DFT code", "energy_above_hull_meV_per_atom": 25, "magnetic_order": "none"}, "notes_on_the_results": {"notes": ["The remaining notes are on the crystal's structure and ground state.", "An estimate puts this formula's other structure higher. It rests on a stored DFT result in our DFT code's r²SCAN+rVV10, shifted by a fit to the scale of our DFT code's r²SCAN. Only the shift depends on a structure that a learned potential relaxed."]}, "run_times": {"this_property": ["Our DFT code, r²SCAN single point with Bader charges (3 atoms, 6,075 k-points): 3 s on 4 vCPUs (AMD EPYC)."]}}